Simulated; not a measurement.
{"material": "amorphous Sr₀.₉Zn₀.₁O₀.₈₆N₀.₁ on monolayer WS₂", "family": "amorphous insulators on monolayer channels", "design": {"channel": "WS2", "host": "Sr", "guest": "Zn", "share": 0.1, "nitrogen": 0.1}, "what": "one periodic stack of amorphous Sr₀.₉Zn₀.₁O₀.₈₆N₀.₁ and monolayer WS₂, with two interfaces", "formula": "Sr53W12Zn6H8N6O54S24", "method": "A stack is periodic, with one perfect trigonal prismatic sheet of 12 formula units between the two faces of a film of the insulator. The film was melted and quenched alone by the learned potential PET-MAD, with every mass set to 25 u, and four hydrogens on each face, which extra anions balance (two H₂O in an oxide). Restraints kept it within 21 Å, the anions apart, and each hydrogen on an anion near its face. That potential, with D3's dispersion, laid the sheet on the film and set the stack's height. Then r²SCAN+rVV10 relaxed its atoms for up to about eight steps at Γ, and r²SCAN at one other k-point lined up the sheet and the film's middle by the potentials at their atoms. The insulator's edges are medians over 6 cells of the glass alone, which PET-MAD quenched and r²SCAN relaxed. They are from PBE0 with 1/ε∞ of exact exchange, in one snapshot of PET-MAD's zero-point and 300 K vibrations. The sheet is cut from the 2H crystal, as r²SCAN+rVV10 relaxes that. Its edges are the free sheet's in HSE06, each moved as spin–orbit coupling moves r²SCAN's. The code is our DFT code, but for the crystal, the spin–orbit shifts and the glass's ε∞, which are VASP's.", "check_against_measurements": {"summary": "This method failed its check, against 20 barriers for holes by photoemission on MoS₂ and WS₂ of one or more layers. A change of insulator was 1.31 eV off (root mean square), where 0.5 was allowed and predicting no change gives 1.28. The values were 1.0 eV off, and the worst, one each of TiO₂ and ZnO, 2.5 eV. Three changes of channel on silica were 0.95 eV off, against 0.57. Six conduction edges by internal photoemission were from 0.4 eV too low to 1.4 eV too high. These figures are from before hydrogen was tethered to the anions in the melt. The channel's gap, which the barrier for electrons subtracts, is unchecked, as are the density, the permittivity and the bonds.", "properties": {}}, "caveats": ["The barriers rest on the dipoles of the film's faces, which the potential and the assumed amount of hydrogen set, and the standard errors leave that out. The potential feels no long-range field, and nothing keeps a film unpolarised. So a stack's barriers are for the film's middle, between faces whose own can differ by 2 eV. An insulator that is grown on a sheet may meet it quite differently, and its screening of the sheet's gap isn't included.", "A stack has a gap if r²SCAN gives it over 0.3 eV at its one k-point. The others are averaged in, and the mean is unsound if they are the majority.", "By our own rule, a cell is partly crystallised if its cations' strongest Bragg peak is over half a perfect crystal's. Glassy ones have 0.15 to 0.4 of it, and some lie between.", "The hybrid's gaps of these glasses can miss those of real films by about 2 eV either way. Silica's is 9.9 eV against a measured 8.9 (Afanas'ev and Stesmans, 2000).", "The quick quench leaves defects in some films, such as molecules of water, or silicon with under four anions."], "this_stack": {"electron_barrier_ev": null, "hole_barrier_ev": null, "r2scan_gap_at_one_k_point_ev": 0.017}, "mean_of_all_stacks": {"electron_barrier_ev": null, "hole_barrier_ev": null, "percent_with_a_gap": 6.25}, "partly_crystallised": false, "strongest_bragg_peak_of_the_cations": 0.459, "closest_pair_across_without_hydrogen": {"atoms": "S–O", "angstrom": 2.86}, "hydrogens_on_no_anion": 0, "quench_ps": 15.3, "structure_from_learned_potential": {"lattice_angstrom": [[10.97, 0.0, 0.0], [-5.485, 9.5, 0.0], [0.0, 0.0, 27.703]], "sites_fractional": [["W", 0.1523, 0.6609, 0.0516], ["S", 0.8195, 0.3299, 0.9937], ["S", 0.8179, 0.3285, 0.1072], ["W", 0.3184, 0.996, 0.0505], ["S", 0.9863, 0.6607, 0.996], ["S", 0.9851, 0.6634, 0.1072], ["W", 0.1514, 0.1616, 0.0505], ["S", 0.8196, 0.8296, 0.9933], ["S", 0.8173, 0.8301, 0.105], ["W", 0.3184, 0.4956, 0.0507], ["S", 0.9864, 0.1632, 0.9934], ["S", 0.9841, 0.1606, 0.1067], ["W", 0.4856, 0.8285, 0.0497], ["S", 0.1517, 0.4953, 0.9944], ["S", 0.1513, 0.494, 0.1073], ["W", 0.4851, 0.3295, 0.0509], ["S", 0.1514, 0.9949, 0.9939], ["S", 0.1517, 0.9953, 0.1069], ["W", 0.6525, 0.6632, 0.0494], ["S", 0.3189, 0.3292, 0.9947], ["S", 0.3176, 0.3287, 0.107], ["W", 0.819, 0.9963, 0.0492], ["S", 0.4847, 0.6614, 0.9932], ["S", 0.4871, 0.663, 0.106], ["W", 0.6527, 0.1634, 0.0501], ["S", 0.317, 0.8272, 0.9946], ["S", 0.3197, 0.83, 0.1065], ["W", 0.8188, 0.4944, 0.0509], ["S", 0.4855, 0.164, 0.9944], ["S", 0.4855, 0.1625, 0.1068], ["W", 0.9855, 0.8296, 0.0503], ["S", 0.6525, 0.4949, 0.9941], ["S", 0.6532, 0.4982, 0.1064], ["W", 0.9843, 0.3281, 0.0506], ["S", 0.6508, 0.9954, 0.993], ["S", 0.6531, 0.9963, 0.1055], ["O", 0.9837, 0.1215, 0.5276], ["Sr", 0.4439, 0.7035, 0.5862], ["O", 0.9254, 0.5653, 0.2295], ["Sr", 0.7137, 0.9748, 0.6555], ["O", 0.7725, 0.0067, 0.7462], ["Sr", 0.5191, 0.2342, 0.8744], ["Sr", 0.856, 0.0508, 0.8343], ["Sr", 0.1528, 0.1056, 0.3467], ["Sr", 0.0799, 0.8193, 0.2609], ["Zn", 0.4255, 0.3487, 0.604], ["O", 0.0561, 0.3249, 0.421], ["Sr", 0.5766, 0.5343, 0.4499], ["Sr", 0.9089, 0.0749, 0.4309], ["O", 0.8869, 0.2345, 0.6357], ["Sr", 0.824, 0.8747, 0.5414], ["Sr", 0.0558, 0.815, 0.6148], ["Sr", 0.2706, 0.463, 0.8499], ["Sr", 0.2008, 0.1813, 0.7961], ["Sr", 0.8959, 0.4076, 0.4418], ["Sr", 0.6038, 0.0917, 0.7621], ["O", 0.4248, 0.2969, 0.4205], ["O", 0.7944, 0.3126, 0.3361], ["Sr", 0.3179, 0.4504, 0.6935], ["Sr", 0.3865, 0.0917, 0.2378], ["O", 0.5227, 0.0548, 0.6687], ["Sr", 0.2596, 0.3288, 0.2356], ["O", 0.5129, 0.6392, 0.3768], ["O", 0.4696, 0.8987, 0.3671], ["Sr", 0.3394, 0.1335, 0.684], ["O", 0.4841, 0.1978, 0.3116], ["N", 0.2829, 0.4165, 0.5923], ["O", 0.3843, 0.5923, 0.2245], ["O", 0.1615, 0.8749, 0.7087], ["N", 0.3697, 0.5935, 0.4914], ["O", 0.791, 0.3474, 0.7433], ["O", 0.7526, 0.6685, 0.7358], ["O", 0.8834, 0.8025, 0.2094], ["Zn", 0.634, 0.5997, 0.6775], ["Sr", 0.952, 0.773, 0.4422], ["O", 0.3077, 0.8397, 0.241], ["Sr", 0.7056, 0.3591, 0.2617], ["O", 0.6542, 0.7955, 0.8517], ["Sr", 0.1786, 0.7094, 0.5098], ["O", 0.1049, 0.0187, 0.4289], ["Sr", 0.7591, 0.7846, 0.3413], ["O", 0.8769, 0.7125, 0.9082], ["O", 0.892, 0.0515, 0.336], ["O", 0.689, 0.445, 0.839], ["Zn", 0.4009, 0.4767, 0.5339], ["Sr", 0.9686, 0.6052, 0.7235], ["O", 0.0244, 0.2913, 0.2369], ["O", 0.6702, 0.1269, 0.8481], ["Zn", 0.2219, 0.7015, 0.8069], ["N", 0.7146, 0.1492, 0.4588], ["O", 0.6495, 0.8483, 0.2664], ["Zn", 0.5338, 0.062, 0.4764], ["Sr", 0.8023, 0.1713, 0.5463], ["Sr", 0.9507, 0.9276, 0.7212], ["Sr", 0.7154, 0.3158, 0.6614], ["Sr", 0.1339, 0.546, 0.226], ["Sr", 0.8688, 0.384, 0.8318], ["N", 0.5292, 0.399, 0.6661], ["O", 0.3138, 0.2737, 0.8774], ["Sr", 0.8366, 0.7032, 0.824], ["Sr", 0.4829, 0.4189, 0.3406], ["N", 0.3493, 0.9573, 0.4879], ["O", 0.109, 0.6532, 0.4277], ["Sr", 0.1246, 0.3645, 0.5039], ["O", 0.5439, 0.4272, 0.5391], ["Sr", 0.9207, 0.5746, 0.3423], ["Sr", 0.5774, 0.4097, 0.7639], ["Sr", 0.66, 0.0493, 0.3145], ["Sr", 0.0856, 0.1602, 0.6123], ["O", 0.2562, 0.3617, 0.3216], ["Sr", 0.2523, 0.8794, 0.3909], ["Sr", 0.2789, 0.1428, 0.4852], ["O", 0.3992, 0.145, 0.7747], ["O", 0.2593, 0.7599, 0.5998], ["Sr", 0.3965, 0.7038, 0.3057], ["Sr", 0.4935, 0.8428, 0.2008], ["O", 0.7573, 0.8176, 0.4538], ["Sr", 0.7957, 0.5176, 0.5548], ["O", 0.1426, 0.5319, 0.6996], ["Sr", 0.0703, 0.4844, 0.6155], ["O", 0.0018, 0.9549, 0.8073], ["Sr", 0.5926, 0.2362, 0.3897], ["O", 0.9027, 0.9134, 0.6306], ["O", 0.2907, 0.1195, 0.5982], ["O", 0.9005, 0.5606, 0.6348], ["O", 0.4038, 0.4849, 0.7772], ["Sr", 0.4283, 0.0057, 0.5813], ["Sr", 0.6299, 0.6321, 0.2253], ["Zn", 0.2852, 0.9417, 0.7673], ["O", 0.0279, 0.6422, 0.8129], ["Sr", 0.0146, 0.3164, 0.3247], ["Sr", 0.4865, 0.887, 0.8757], ["Sr", 0.5399, 0.8166, 0.4392], ["Sr", 0.9771, 0.2765, 0.7273], ["O", 0.6313, 0.1117, 0.2248], ["N", 0.3913, 0.844, 0.7796], ["O", 0.961, 0.7479, 0.5325], ["O", 0.2628, 0.6658, 0.8728], ["O", 0.1407, 0.5798, 0.317], ["O", 0.632, 0.9346, 0.5723], ["O", 0.5053, 0.3552, 0.2122], ["Sr", 0.9167, 0.0369, 0.2424], ["Sr", 0.2519, 0.5329, 0.3969], ["Sr", 0.5666, 0.741, 0.7652], ["Sr", 0.3289, 0.7836, 0.6883], ["O", 0.524, 0.7084, 0.6743], ["O", 0.0255, 0.828, 0.3443], ["O", 0.0407, 0.2921, 0.8155], ["O", 0.9605, 0.4373, 0.5307], ["O", 0.7047, 0.5695, 0.2966], ["O", 0.1573, 0.0702, 0.2549], ["O", 0.1457, 0.1902, 0.7055], ["O", 0.3326, 0.9858, 0.8947], ["Sr", 0.1136, 0.7585, 0.8968], ["O", 0.7692, 0.5223, 0.416], ["H", 0.5122, 0.3554, 0.1776], ["H", 0.9197, 0.825, 0.1771], ["H", 0.7024, 0.1508, 0.2001], ["H", 0.8895, 0.6173, 0.2122], ["H", 0.2603, 0.2214, 0.9051], ["H", 0.3223, 0.0123, 0.927], ["H", 0.6653, 0.7531, 0.8807], ["H", 0.8, 0.6232, 0.9184]]}, "structure_after_r2scan": {"lattice_angstrom": [[10.97, 0.0, 0.0], [-5.485, 9.5, 0.0], [0.0, 0.0, 27.703]], "sites_fractional": [["W", 0.1613, 0.6697, 0.0521], ["S", 0.8289, 0.3401, 0.9938], ["S", 0.8273, 0.3383, 0.1083], ["W", 0.3266, 0.0069, 0.0505], ["S", 0.9955, 0.6709, 0.9961], ["S", 0.9936, 0.6735, 0.1078], ["W", 0.1595, 0.17, 0.0507], ["S", 0.8283, 0.84, 0.9927], ["S", 0.8255, 0.8407, 0.1054], ["W", 0.3279, 0.5097, 0.0511], ["S", 0.9956, 0.1745, 0.9935], ["S", 0.9929, 0.1704, 0.1071], ["W", 0.4942, 0.8359, 0.0501], ["S", 0.1596, 0.5054, 0.9944], ["S", 0.1601, 0.5038, 0.1086], ["W", 0.4941, 0.339, 0.0513], ["S", 0.1602, 0.0059, 0.9935], ["S", 0.1604, 0.0056, 0.1077], ["W", 0.6608, 0.6736, 0.0493], ["S", 0.3274, 0.3409, 0.9951], ["S", 0.3255, 0.3395, 0.1074], ["W", 0.8279, 0.0061, 0.0492], ["S", 0.4935, 0.6717, 0.9926], ["S", 0.4968, 0.6728, 0.1071], ["W", 0.6617, 0.1756, 0.0504], ["S", 0.3257, 0.837, 0.9948], ["S", 0.3286, 0.8404, 0.107], ["W", 0.8273, 0.5032, 0.0513], ["S", 0.4941, 0.1744, 0.9942], ["S", 0.4938, 0.172, 0.1074], ["W", 0.9944, 0.8416, 0.0503], ["S", 0.6608, 0.5041, 0.9943], ["S", 0.6619, 0.5086, 0.1071], ["W", 0.9936, 0.339, 0.0512], ["S", 0.6593, 0.0063, 0.9931], ["S", 0.6622, 0.0067, 0.1061], ["O", 0.9824, 0.1198, 0.5277], ["Sr", 0.4436, 0.7033, 0.5873], ["O", 0.9208, 0.5592, 0.2271], ["Sr", 0.7127, 0.9736, 0.6553], ["O", 0.7716, 0.0062, 0.7461], ["Sr", 0.5096, 0.2278, 0.8691], ["Sr", 0.8516, 0.05, 0.8334], ["Sr", 0.1475, 0.0983, 0.3459], ["Sr", 0.0754, 0.8127, 0.2606], ["Zn", 0.4237, 0.3409, 0.6041], ["O", 0.0579, 0.3227, 0.4207], ["Sr", 0.5799, 0.5338, 0.4495], ["Sr", 0.91, 0.0718, 0.4306], ["O", 0.8855, 0.233, 0.6352], ["Sr", 0.8227, 0.8731, 0.541], ["Sr", 0.0556, 0.815, 0.6144], ["Sr", 0.2679, 0.4626, 0.8496], ["Sr", 0.196, 0.1799, 0.7959], ["Sr", 0.8989, 0.4052, 0.442], ["Sr", 0.6015, 0.0906, 0.7606], ["O", 0.4253, 0.298, 0.4215], ["O", 0.7943, 0.3109, 0.3372], ["Sr", 0.3152, 0.4496, 0.6943], ["Sr", 0.3849, 0.0868, 0.2401], ["O", 0.5206, 0.0535, 0.6688], ["Sr", 0.2536, 0.3216, 0.2341], ["O", 0.508, 0.6302, 0.3786], ["O", 0.4633, 0.8823, 0.367], ["Sr", 0.3367, 0.1309, 0.6845], ["O", 0.4802, 0.1872, 0.3145], ["N", 0.285, 0.4172, 0.5907], ["O", 0.3801, 0.5881, 0.2216], ["O", 0.1593, 0.8748, 0.7087], ["N", 0.3721, 0.5934, 0.4949], ["O", 0.7871, 0.3468, 0.7421], ["O", 0.7496, 0.668, 0.7358], ["O", 0.8762, 0.795, 0.2094], ["Zn", 0.6317, 0.6001, 0.6768], ["Sr", 0.9528, 0.7716, 0.4418], ["O", 0.3043, 0.8334, 0.2404], ["Sr", 0.7042, 0.3564, 0.2632], ["O", 0.6497, 0.7949, 0.8518], ["Sr", 0.1772, 0.7079, 0.5095], ["O", 0.1064, 0.0167, 0.4286], ["Sr", 0.7539, 0.7777, 0.3427], ["O", 0.8657, 0.6944, 0.91], ["O", 0.8886, 0.0463, 0.3362], ["O", 0.6861, 0.4439, 0.8384], ["Zn", 0.41, 0.4762, 0.5341], ["Sr", 0.9644, 0.6048, 0.7227], ["O", 0.0168, 0.282, 0.2355], ["O", 0.6658, 0.1261, 0.8466], ["Zn", 0.2166, 0.6977, 0.8058], ["N", 0.7159, 0.1444, 0.4582], ["O", 0.6447, 0.8412, 0.2673], ["Zn", 0.5356, 0.0622, 0.4768], ["Sr", 0.8019, 0.1704, 0.5464], ["Sr", 0.9487, 0.9256, 0.7213], ["Sr", 0.7128, 0.3156, 0.6599], ["Sr", 0.1293, 0.5407, 0.2271], ["Sr", 0.8659, 0.3833, 0.8302], ["N", 0.5251, 0.3977, 0.6666], ["O", 0.3055, 0.2699, 0.8778], ["Sr", 0.8295, 0.7014, 0.8245], ["Sr", 0.4742, 0.4102, 0.3411], ["N", 0.3517, 0.9554, 0.4881], ["O", 0.1081, 0.6504, 0.4267], ["Sr", 0.1278, 0.36, 0.5033], ["O", 0.5481, 0.4228, 0.5394], ["Sr", 0.9233, 0.5732, 0.3441], ["Sr", 0.5762, 0.4097, 0.7628], ["Sr", 0.653, 0.044, 0.3166], ["Sr", 0.0835, 0.1585, 0.6122], ["O", 0.2515, 0.3571, 0.319], ["Sr", 0.2554, 0.881, 0.3906], ["Sr", 0.2801, 0.142, 0.485], ["O", 0.3976, 0.1453, 0.7758], ["O", 0.2577, 0.7586, 0.6], ["Sr", 0.3942, 0.6964, 0.3048], ["Sr", 0.4929, 0.8408, 0.2012], ["O", 0.7567, 0.8144, 0.4533], ["Sr", 0.7992, 0.5175, 0.5534], ["O", 0.1391, 0.5302, 0.6993], ["Sr", 0.0691, 0.4841, 0.615], ["O", 0.9985, 0.9523, 0.8083], ["Sr", 0.5991, 0.2454, 0.3916], ["O", 0.9024, 0.9143, 0.6303], ["O", 0.2908, 0.12, 0.5984], ["O", 0.8998, 0.5597, 0.6338], ["O", 0.4015, 0.4838, 0.7771], ["Sr", 0.4272, 0.004, 0.5815], ["Sr", 0.6257, 0.6255, 0.2269], ["Zn", 0.2813, 0.9403, 0.768], ["O", 0.0222, 0.6409, 0.8119], ["Sr", 0.01, 0.3093, 0.324], ["Sr", 0.48, 0.8859, 0.8734], ["Sr", 0.5386, 0.813, 0.4398], ["Sr", 0.9735, 0.2749, 0.7264], ["O", 0.6275, 0.1074, 0.2261], ["N", 0.3885, 0.8424, 0.7797], ["O", 0.9632, 0.7481, 0.5321], ["O", 0.2545, 0.6639, 0.8731], ["O", 0.1366, 0.5722, 0.3161], ["O", 0.6314, 0.9342, 0.5721], ["O", 0.5014, 0.3491, 0.2136], ["Sr", 0.9101, 0.0272, 0.2445], ["Sr", 0.248, 0.5323, 0.3951], ["Sr", 0.5639, 0.7406, 0.7649], ["Sr", 0.3255, 0.7821, 0.6885], ["O", 0.5211, 0.707, 0.6747], ["O", 0.0232, 0.8252, 0.3438], ["O", 0.0382, 0.2905, 0.8146], ["O", 0.9653, 0.4367, 0.53], ["O", 0.6996, 0.5627, 0.2982], ["O", 0.1533, 0.0635, 0.2541], ["O", 0.1434, 0.1888, 0.7055], ["O", 0.3298, 0.9838, 0.8961], ["Sr", 0.1074, 0.7608, 0.8934], ["O", 0.77, 0.5176, 0.4168], ["H", 0.5089, 0.3476, 0.179], ["H", 0.9216, 0.8226, 0.1785], ["H", 0.7104, 0.1482, 0.206], ["H", 0.8836, 0.6123, 0.2113], ["H", 0.2494, 0.2185, 0.9051], ["H", 0.3074, 0.0218, 0.9239], ["H", 0.6569, 0.7518, 0.8813], ["H", 0.7877, 0.5997, 0.9138]]}, "definitions": "The barrier for holes is the channel's valence edge less the insulator's, and that for electrons is the insulator's conduction edge less the channel's. By our own rule, the glass's valence edge passes over one filled level for every 20 anions, which in oxides usually puts it 0.2 to 0.7 eV under the highest, and with nitrogen can put it further. Its conduction edge passes over up to as many empty levels that are spread over fewer than ten atoms.", "notes_on_the_results": {"why_null": "Most of this design's stacks have no gap, so charge can cross their interfaces and pin the line-up. The mean barriers are left null, as are those of each stack with no gap."}, "run_times": ["r²SCAN and HSE06 on the channel in our DFT code, 2 runs (3 to 12 atoms): 22 to 28 s each on 16 vCPUs (AMD EPYC, Intel Xeon).", "melt, quench and vibrations of the glass with PET-MAD, 6 runs (104 atoms): 2,010 to 2,328 s each on 4 vCPUs (AMD EPYC).", "r²SCAN relaxation of the glass in our DFT code, 6 runs (104 atoms): 210 to 1,118 s each on 16 vCPUs (AMD EPYC, Intel Xeon).", "levels of the glass in our DFT code, once with HSE06 and twice with dielectric-dependent PBE0, 6 runs (104 atoms): 412 to 640 s each on 16 vCPUs (AMD EPYC, Intel Xeon).", "melt and quench of the film with PET-MAD, 16 runs (127 atoms): 1,657 to 3,925 s each on 4 vCPUs (AMD EPYC).", "relaxation of the sheet on the film with PET-MAD and D3, 16 runs (163 atoms): 245 to 634 s each on 4 vCPUs (AMD EPYC).", "r²SCAN+rVV10 relaxation of the stack in our DFT code, 16 runs (163 atoms): 104 to 286 s each on 16 vCPUs (AMD EPYC, Intel Xeon)."]}